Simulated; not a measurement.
{"formula": "YbOsO3", "space_group": "Cmcm", "property": "Mössbauer parameters", "of": {"nucleus": "189Os"}, "method": {"name": "r²SCAN", "program": "dft", "known_error": "In our tests its isomer shifts missed 5 measured ones by 0.18 mm/s on average, of a range of 5.3."}, "notes": ["The parameters are for atoms at rest. They are calculated with harder PAW data than usual. Velocities are for the γ ray of 36.2 keV.", "The hyperfine field rests on the calculated magnetic order, leaves out its orbital and dipolar parts, which can be as large, and isn't given as a value. It has hardly been tested at this nucleus, and may be several times off.", "The isomer shift is against a source of ¹⁸⁹Ir, from the density at the nucleus by a straight line that is fitted to the measured shifts of 5 sites. So few sites, none of them in an alloy, make the known error itself unsure, and three of them are complex ions, which we calculated in salts of our own choice. We haven't compared this nucleus's calculated couplings with measured ones.", "Spin–orbit coupling is left out, which can move the gradients at and beside Yb and Os. In our tests it moved some heavy elements' by next to nothing, and Bi's in Bi₂Se₃ by over half.", "A range runs over a site's atoms, which the magnetic state makes differ.", "The remaining notes are on the crystal's structure and ground state.", "r²SCAN binds trivalent Yb too weakly, by about 0.6 eV for each Yb atom beyond its usual error, and divalent YbCl₂ by 0.4, in our tests against measurement. It also puts Yb's filled 4f levels too high, which narrows the gap of a compound of divalent Yb or closes it.", "The magnetic orders were compared without spin–orbit coupling, which is strong on Os, and can change which is lowest.", "r²SCAN can give a metal moments that are too large, or that the real one lacks, and can choose the wrong order."], "caution": "Some of these results are doubtful; see the notes after them.", "values": {"sites": {"Os": {"isomer_shift_mm_per_s": {"from": 1.09, "to": 1.11}, "quadrupole_coupling_mm_per_s": null, "contact_hyperfine_field_T": null}}}, "structure": {"cell": {"a": 3.242, "b": 9.586, "c": 7.248}, "sites": [["Yb", "4c", 0, 0.2428, 0.25], ["Os", "4a", 0, 0, 0], ["O", "4c", 0, 0.9139, 0.25], ["O", "8f", 0, 0.3705, 0.5514]], "relaxed_in": "r²SCAN", "starting_structure": "a calculated one from the Alexandria database"}, "ground_state": {"method": "r²SCAN", "program": "dft", "energy_above_hull_meV_per_atom": 171, "magnetic_order": "ferrimagnetic", "kind_of_order_is_decided_in_this_method": false}, "notes_on_the_results": {"notes": ["At Os the quadrupole coupling comes out as 6.62 mm/s in size. That isn't given as a value, since a coarser mesh of k-points changes it by 1.77 mm/s.", "At Os the calculation gives a contact hyperfine field of −58.6 to +69.1 T, counted as positive along the crystal's net spin moment.", "The remaining notes are on the crystal's structure and ground state.", "The magnetic order is undecided, since the lowest states are too close to rank with confidence.", "With an open 4f shell on Yb, the crystal may really have a gap: in our tests r²SCAN left none in NaYbS₂, to which HSE06 gave 2.2 eV."]}, "run_times": {"this_property": ["r²SCAN single point with electric field gradients, 2 runs (10 atoms, spin-polarised, 800 eV cutoff): 4.6 min (1,764 k-points) and 6.6 min (3,456 k-points) on 16 vCPUs (AMD EPYC)."]}}